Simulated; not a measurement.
{"formula": "Np2H2BrCl3", "space_group": "Pm", "property": "band gap", "method": {"name": "HSE06, without phonons or spin–orbit coupling", "program": "dft", "known_error": "We have no test on such magnets, and in our tests on four magnetic dioxides of actinides HSE06 missed the measured gap by 0.3 eV on average."}, "notes": ["Spin–orbit coupling, which is left out, splits a partly filled f shell, and may change this gap markedly.", "The remaining notes are on the crystal's structure and ground state.", "A partly filled 5f shell has several states in r²SCAN, and a calculation can end in one that is up to 0.1 eV per atom above the lowest, with another gap and another ranking of the magnetic orders. An order of the 5f electrons can distort a crystal far more here than it really does: in our tests it strained a cubic one by 3.5%.", "The ground state's moments on neptunium are the spins alone, without the orbital moments that spin–orbit coupling brings. The real moments on neptunium, and their order, may be quite different, or they may vanish.", "r²SCAN puts the filled 5f levels of neptunium too high and the empty ones too low, so the real gap may be much wider than r²SCAN's, as it was by 1.5 to 2 eV in our tests of three dioxides.", "r²SCAN+rVV10 can choose the wrong magnetic order, or give one to a crystal that really has none."], "structure": {"cell": {"a": 6.772, "b": 3.911, "c": 13.182, "beta": 90}, "sites": [["Np", "1a", 0, 0, 0], ["Np", "1a", 0.0003, 0, 0.4787], ["Np", "1b", 0.5003, 0.5, 0.479], ["Np", "1b", 0.5001, 0.5, 0.9821], ["H", "1a", 0.3325, 0, 0.9886], ["H", "1a", 0.6678, 0, 0.483], ["H", "1b", 0.1678, 0.5, 0.4831], ["H", "1b", 0.8324, 0.5, 0.9941], ["Br", "1a", 0.3334, 0, 0.6294], ["Br", "1b", 0.834, 0.5, 0.6288], ["Cl", "1a", 0.3338, 0, 0.3455], ["Cl", "1a", 0.6571, 0, 0.1241], ["Cl", "1a", 0.6766, 0, 0.8545], ["Cl", "1b", 0.1569, 0.5, 0.859], ["Cl", "1b", 0.1764, 0.5, 0.1285], ["Cl", "1b", 0.8335, 0.5, 0.3448]], "relaxed_in": "r²SCAN+rVV10", "starting_structure": "a calculated one from the Open Quantum Materials Database"}, "values": {"band_gap_eV": 3.37, "gap_type": "direct", "valence_top_at": "Γ", "conduction_bottom_at": "Γ", "least_direct_gap_eV": 3.37, "band_gap_with_spin_orbit_eV": null}, "ground_state": {"method": "r²SCAN+rVV10", "program": "dft", "energy_above_hull_meV_per_atom": 0, "band_gap_eV": 1.72, "band_gap_with_spin_orbit_eV": 1.51, "magnetic_order": "ferrimagnetic"}, "notes_on_the_results": {"notes": ["Both edges belong to the spin of the negative moments.", "HSE06 with spin–orbit coupling isn't set up here for magnets. The change that the coupling makes in r²SCAN+rVV10 would leave a gap of 3.16 eV, but what it does to this partly filled shell there needn't hold in HSE06.", "The remaining notes are on the crystal's structure and ground state.", "The crystal's relaxation began in space group P3m1 with 8 atoms in the primitive cell, and didn't keep that symmetry.", "Its opposed Np moments are equal, as in an antiferromagnet, and it counts as ferrimagnetic only because no symmetry relates their sites.", "Against the structure on which the magnetic orders were first compared, the lowest one's relaxation shifts atoms by up to 0.12 Å."]}, "run_times": {"this_property": ["HSE06 single point with band energies, 2 runs (16 atoms, 30 k-points, bands at 9 k-points, spin-polarised): 7.7 to 36 min each on 16 vCPUs (AMD EPYC).", "PBEsol+U single point, 2 runs (16 atoms, 8 k-points, spin-polarised): 29 s to 3.9 min each on 4 vCPUs (Intel Xeon).", "PBEsol+U search for the lowest filling of the orbitals (16 atoms, 8 k-points, spin-polarised, light settings): 4.4 min on 4 vCPUs (Intel Xeon).", "Together these used 12 vCPU-hours."]}}